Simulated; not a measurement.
{"formula": "Mn3Co4Ge", "space_group": "I4/mmm", "property": "surface energy and work function", "of": {"face": "(0 0 1)", "terminations": ["MnGe, with 2 Co at 1.43 Å beneath it as cut", "2 Co, with 2 Mn at 1.42 Å beneath it as cut"]}, "method": {"name": "r²SCAN on a slab", "program": "dft", "known_error": "In our r²SCAN tests on four faces of Fe and Ni, work functions were 0.25 to 1.0 eV too low, and Fe's mean surface energy matched measurement; other magnets' are untested."}, "notes": ["The slab was started in the crystal's magnetic order, and no other was tried at the face.", "The surface stress is rough: in our test on one face of a metal, it went from 0.8 to 1.9 N/m with the mesh and the thickness.", "The moments are sizes, for each element's outermost atoms, however deep those lie. Each is within a sphere whose radius is about 0.4 of its atom's shortest bond, so a change in that bond at the face changes the value by that alone.", "The slab's two sides differ, so its energy and stress are their means, and any pair of numbers is in the order of the terminations.", "The slab is bare and stoichiometric. A learned potential (PET-OMat) chose its cut and starting positions, from which r²SCAN relaxed it, with its middle held. A reconstruction may have been missed, and no other thickness was tried.", "The remaining notes are on the crystal's structure and ground state.", "r²SCAN puts the magnetic metals Cr, Fe and Co too low in energy beside many of their compounds, so one that has been made can seem unstable, most of all where that element is among its competing phases.", "r²SCAN can give a metal moments that are too large, or that the real one lacks, and can choose the wrong order.", "r²SCAN's large moments on Mn made several metals' volumes over 5% too large in our tests."], "values": {"mean_surface_energy_J_per_m2": 2.0, "work_function_eV": [3.69, 4.18], "mean_tensile_surface_stress_averaged_over_directions_N_per_m": 2.3, "outer_atoms_move_out_from_slab_middle_A": [{"Mn": 0.06, "Ge": -0.09}, {"Co": 0.17}], "moment_within_spheres_of_topmost_atoms_μB": [{"Mn": 3.78, "Co": 1.33}, {"Mn": 3.33, "Co": 2.05}], "their_moment_within_spheres_in_the_crystal_μB": [{"Mn": 3.07, "Co": 1.08}, {"Mn": 3.09, "Co": 1.08}]}, "structure": {"cell": {"a": 4.016, "c": 11.394}, "sites": [["Mn", "2a", 0, 0, 0], ["Mn", "4e", 0, 0, 0.251], ["Co", "8g", 0, 0.5, 0.1255], ["Ge", "2b", 0, 0, 0.5]], "relaxed_in": "r²SCAN", "starting_structure": "a calculated one from the Alexandria database", "slab": {"atoms": 16, "thickness_A": 11.4, "surface_cell": {"a": 4.02, "b": 4.02, "gamma": 90.0}}}, "ground_state": {"method": "r²SCAN", "program": "dft", "energy_above_hull_meV_per_atom": 37, "magnetic_order": "ferromagnetic"}, "notes_on_the_results": {"notes": ["The cut breaks 24.8 Co–Ge (2.47 Å), 24.8 Mn–Co (2.47 Å), 12.4 Co–Co (2.86 Å), 6.2 Mn–Ge (2.84 Å) and 6.2 Mn–Mn (2.86 Å) bonds per nm², for the two new faces together."]}, "run_times": {"this_property": ["The learned potential PET-OMat, first guess at the structure, which DFT may not use (8 atoms): 9 s on 4 vCPUs (AMD EPYC).", "The learned potential PET-OMat, screening and relaxations of candidate slabs, 3 runs (at most 96 atoms): from 45 s (1 face) to 1.9 min (14 faces) on 16 vCPUs, summing to 3.7 min.", "r²SCAN relaxation in a fixed cell (48 atoms, 49 k-points, spin-polarised, cell with vacuum, 6 steps): 2.9 min on 16 vCPUs (AMD EPYC).", "r²SCAN single point, 2 runs (spin-polarised): 8 s (48 atoms, 100 k-points, cell with vacuum) and 10 s (8 atoms, 3,300 k-points) on one H100 GPU.", "r²SCAN single point (8 atoms, 2,352 k-points, spin-polarised): 3.0 min on 4 vCPUs (Intel Xeon).", "r²SCAN relaxation in a fixed cell, 4 runs (spin-polarised, cell with vacuum): from 40 s (16 atoms, 81 k-points, 7 steps) to 11 min (48 atoms, 30 k-points, 9 steps) on 16 vCPUs (AMD EPYC), summing to 20 min.", "r²SCAN single point, 7 runs (spin-polarised): from 32 s (16 atoms, 196 k-points, cell with vacuum) to 6.2 min (48 atoms, 63 k-points, cell with vacuum) on 16 vCPUs (AMD EPYC), summing to 17 min.", "Together these used 12 vCPU-hours and 18 s of an H100.", "These runs were for 5 cuts of its faces together."]}}